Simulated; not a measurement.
{"formula": "MnIn2F6", "space_group": "P-1", "property": "magnetic ground state among collinear orders", "method": {"name": "r²SCAN+U (U = 1.7 eV on Mn)", "program": "dft", "known_error": "On oxides and halides with a U in our tests, it told rightly whether a magnet has a net moment or is an antiferromagnet in 158 of 184, missed measured ordered moments by 0.3 μB on average, and gave an order to 10 of 11 that really have none. Its competing phases and elements may have used one too. Put on one zero, their energies agreed within 0.13 meV per atom in nine of ten, but about one magnetic run in fifty ended in another state."}, "notes": ["The moments are spins alone, and a site's is that within a sphere whose radius is about 0.4 of its atom's shortest bond.", "In our tests on five chlorides and bromides, the gap in r²SCAN with a U was up to 1.5 eV too narrow. We have tested no fluoride, whose gap may be several eV too narrow."], "caution": "Some of these results are doubtful; see the notes after them.", "structure": {"cell": {"a": 4.847, "b": 4.965, "c": 5.698, "alpha": 111.42, "beta": 101.65, "gamma": 89.95}, "sites": [["Mn", "1a", 0, 0, 0], ["In", "2i", 0.4217, 0.3777, 0.6549], ["F", "2i", 0.0629, 0.5995, 0.7636], ["F", "2i", 0.241, 0.9535, 0.3482], ["F", "2i", 0.3626, 0.24, 0.952]], "relaxed_in": "r²SCAN+U (U = 1.7 eV on Mn)", "starting_structure": "a calculated one from the Alexandria database"}, "values": {"magnetic_order": "antiferromagnetic", "kind_of_order_is_decided_in_this_method": true, "net_moment_μB_per_formula_unit": 0.0, "site_moments_μB": {"Mn": [4.16, -4.16]}, "list_of_orders": [{"order": "the ground state's order (spins opposed in none of the Mn–Mn pairs at 4.85 Å, all at 4.97 Å and all at 5.70 Å)", "energy_meV_per_magnetic_atom": -0.9}, {"order": "spins opposed in none of the Mn–Mn pairs at 4.85 Å, none at 4.97 Å and all at 5.70 Å", "energy_meV_per_magnetic_atom": -0.6}, {"order": "spins opposed in none of the Mn–Mn pairs at 4.85 Å, all at 4.97 Å and none at 5.70 Å", "energy_meV_per_magnetic_atom": -0.6}, {"order": "spins opposed in all of the Mn–Mn pairs at 4.85 Å, all at 4.97 Å and none at 5.70 Å", "energy_meV_per_magnetic_atom": -0.5}, {"order": "parallel spins", "energy_meV_per_magnetic_atom": 0}]}, "ground_state": {"method": "r²SCAN+U", "program": "dft", "energy_above_hull_meV_per_atom": 4}, "notes_on_the_results": {"notes": ["By their coarse meshes of k-points, the list's energies can be several meV off.", "The lowest orders that were compared lie within 1 meV per magnetic atom of each other, so in this method the crystal would order only below about 10 K, if at all, unless other pairs of spins couple more strongly.", "Spins are parallel out to 4.85 Å, and opposed in all of the Mn–Mn pairs at 4.97 Å and in all at 5.70 Å. The spins form alternating (0 1 −1) layers, 4.3 Å apart.", "This is the lowest state found from eight collinear starts. The list's distances and energies, per Mn, are from rougher runs with fewer k-points, on the structure relaxed from parallel spins. With the full k-points, and relaxed only where that promised a gain, this state lies 0.9 meV per Mn below parallel spins. Relaxing this order promised next to no gain, so its structure is the one to which the parallel start relaxed. The list leaves out further states, from −0.4 up."]}}